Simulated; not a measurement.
{"fragment": "SiFI2", "formula": "SiFI2", "face": "Mo₃Si(110)", "about": "Part of a network of reactions for the thermal atomic layer deposition of Mo3Si on itself. The slab was cut from the crystal at rev-vdW-DF2's lattice (a = 4.891 Å), and is 6.7 Å thick, with its lowest 44% of atoms held and Si outermost. In rev-vdW-DF2 it had the lowest surface energy of 15 endings of 5 low-index faces that aren't polar, each in its smallest cell, at chemical potentials midway between those of the film's equilibria with its two neighbouring solids. In rev-vdW-DF2's tests of this slab with Cl, CO and an adatom, a finer k-mesh than the energies' moved an energy of adsorption by up to 0.008 eV (0.5%), a wider cell (where the site was the same) by 0.005 eV (0.3%), and more held layers by 0.05 eV (3.1%), where the percentages are of those energies' mean size.", "method": "Plane-wave PAW DFT. rev-vdW-DF2 made the structures and vibrations, from starts that learned potentials proposed, and r²SCAN+rVV10, optB88-vdW and RPBE are single points on those structures. optB88-vdW is close kin to rev-vdW-DF2, so their agreement shows little, and RPBE has no dispersion, so it binds large fragments too weakly. A star marks what is adsorbed. Each fragment is alone in its cell on a clean face, where a film that grows is crowded and rough. Energies are electronic, with no zero-point energy unless they say so. The slab is Mo48Si24, with its lowest 32 atoms held, in a cell of 1.35 nm² by 22.5 Å, with a dipole correction. Its k-mesh is 2×2 shifted for structures and 3×3 shifted for energies, which are extrapolated from a Gaussian smearing of 0.2 eV. Each energy had a search for lower electronic states. rev-vdW-DF2's also tested for a magnet, and the other methods have spin only where it found one. Free molecules and solids were relaxed in rev-vdW-DF2 too, in cells and meshes of their own, and each method has one cutoff for them and the slab. Atoms count as bonded within 1.22 times the sum of their covalent radii plus 0.1 Å, and hollows of different stacking aren't told apart. Wavenumbers are with the slab held still, so by the reduced mass the stretch of a bond to one of its atoms is too low, by up to about half where that atom is much the lighter.", "search": "The learned potential PET-MAD relaxed 112 starts, which were made by docking it at random sites. It then tried 64 changes to the lowest. Another learned potential relaxed 144 more starts. DFT relaxed 3 of the proposed structures.", "known_errors": ["Against 9 binding energies of H, O and small molecules on Ru, Rh and Ir, derived from measurements, the mean absolute error was 0.33 eV (29% of the mean size) in rev-vdW-DF2, 0.49 (43%) in r²SCAN+rVV10, 0.33 (29%) in optB88-vdW and 0.29 (25%) in RPBE. In rev-vdW-DF2, all of them were too strong. RPBE's error is mostly that of NH₃ and two alkanes, which it binds too weakly or not at all. In rev-vdW-DF2, 7 differences between them of over 0.2 eV (0.61 on average) were 25% off, and 100% had the right sign. So rev-vdW-DF2 missed our pass mark (0.2 eV and 25%, with differences under 50% off and 85% right in sign). Trends between faces are barely tested. No measured case had a halogen, a precursor or a large ligand, or was on Mo or a compound.", "A random 75 early fragments were searched again, about three times as hard and from another seed. In rev-vdW-DF2 that found a state over 0.1 eV lower (3% of a mean formation energy) in 6 of them, by at most 0.8 eV. The larger ones among them had had about 50 to 65 starts on PET-MAD, where later ones have 112."], "first_starts_that_became_something_else_on_PET-MAD": {"SiFI* + I*": 11, "SiF* + 2 I*": 9}, "formation_energy_eV": {"reaction": "HF(g) + SiH4(g) + 2 HI(g) → SiFI2* + 3.5 H2(g)", "rev-vdW-DF2": -4.63, "r²SCAN+rVV10": -4.66, "optB88-vdW": -4.69, "RPBE": -3.27, "range": "1.42 eV, 33% of their mean size (0.06 eV without RPBE)", "signs": "agree"}, "in_rev-vdW-DF2": {"bonded": "Si to 1 Mo and 1 Si; I to 1 Mo (×2)", "bonds_to_the_slab_Å": {"Si2–Mo(s)": [2.46], "Si2–Si(s)": [2.92], "I3–Mo(s)": [2.97], "I4–Mo(s)": [2.97]}, "own_bonds_Å": {"F1–Si2": 1.62, "Si2–I3": 2.68, "Si2–I4": 2.67}, "bader_charge_e": -0.34, "bader_charges_e": {"F1": -0.86, "Si2": 1.25, "I3": -0.36, "I4": -0.36}, "work_function_eV": {"clean": 4.7, "with_it": 4.88}, "d_band_centre_of_the_bonded_atoms_when_clean_eV": -0.28, "largest_move_of_a_slab_atom_Å": 0.13, "wavenumbers_cm-1": "36 44 49 68 84 95 138 142 180 242 305 811", "poses_and_their_eV_above_it_on_the_structures_mesh": [["Si to 1 Mo and 1 Si; I to 1 Mo (×2)", 0.0], ["Si to 1 Mo; I to 1 Mo", 0.29]], "structure_Å": "F1 0.00 0.00 3.23; Si2 -0.54 -0.76 1.91; I3 -3.16 -0.84 2.47; I4 0.26 -3.25 2.47; Mo(s) -0.22 -0.31 -0.48; Si(s) -1.76 -2.48 -0.11; Mo(s) -3.37 -0.54 -0.48; Mo(s) 0.61 -3.35 -0.48"}, "run_times": ["a search for a fragment's poses with the learned potential PET-MAD (76 atoms): 322 s on 16 vCPUs (AMD EPYC).", "relaxations with a learned potential, and not DFT (76 atoms): 20 s on one shared H100.", "rev-vdW-DF2 relaxation of a slab, 4 runs (72 to 76 atoms): 31 to 95 s each on 16 vCPUs (AMD EPYC).", "rev-vdW-DF2 single point on a slab, with a search for lower electronic states, 3 runs (72 to 76 atoms): 19 to 402 s each on 16 vCPUs (AMD EPYC).", "r²SCAN+rVV10 single point on a slab, with a search for lower electronic states, 2 runs (72 to 76 atoms): 95 to 182 s each on 16 vCPUs (AMD EPYC).", "optB88-vdW single point on a slab, with a search for lower electronic states, 2 runs (72 to 76 atoms): 30 to 32 s each on 16 vCPUs (AMD EPYC).", "RPBE single point on a slab, with a search for lower electronic states, 2 runs (72 to 76 atoms): 39 to 57 s each on 16 vCPUs (AMD EPYC).", "rev-vdW-DF2 force constants of an adsorbate by finite differences in the DFT code (76 atoms): 494 s on 16 vCPUs (Intel Xeon)."]}